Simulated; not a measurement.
{"what": "Modifying a surface, as before an etch: added HF, on fluorinated rutile GeO₂(110), with 5.6 terminal F and 5.6 bridging F per nm²", "coverage": "1 HF molecule in the cell, which is 0.9 per nm², or 1/6 for each (1×1) cell of the unreconstructed face", "series": "The coverage changes, through 1, 2, 4, 6 and 8 in the cell.", "method": "Plane-wave PAW DFT in our DFT code, with a smooth cutoff centred on 570 eV, a Γ-centred 2×2 mesh, a dipole correction, and Gaussian smearing of 0.02 eV, extrapolated to zero. Slabs and gases were relaxed in r²SCAN+rVV10. RPBE, rev-vdW-DF2 and HSE06 are single points on the r²SCAN+rVV10 structures and lattice, and of those only rev-vdW-DF2 has dispersion. The cell keeps the untreated lattice, so a modified layer can be strained. Energies have no zero-point, thermal or spin–orbit terms, and none is a barrier. Each slab's energy had a search for lower electronic states, spin-polarised ones included (a lighter one in HSE06). Each gas is the lowest of a few shapes, in each functional's own lowest spin, which needn't be the measured ground state.", "starting_surface": "F₂₄Ge₄₈O₈₄, over 107.1 Å². The slab was cut from the bulk crystal, with 4 trilayers, of which the lowest 2 are held. Some of the top layer's O were each exchanged for two F, at places that were sought with the learned potential PET-MAD and ranked in r²SCAN+rVV10. Its back has the same ending, which is held too. Binding on this face changes with the number of layers. On the bare slab, split water is bound about 0.1 eV (7%) more weakly than with five or six.", "search": "Basin hopping with short anneals, on the learned potentials PET-MAD-XS and PET-MAD-S (1.6), which have no spin, tried 4,317 structures, with the added atoms on the surface, in its bonds and beneath it. The lowest structures at a neighbouring coverage (after a further search) were also tried here, first on a learned potential. The surface's own atoms could move, but none was added or lost. A structure didn't count if a molecule had come off (but for a hydride that hydrogen bonds hold), if two like added atoms had bonded, if one lay among the held atoms, or if it stood over 6 Å above the starting top. DFT calculated 11 of them and relaxed 5, with PET-MAD-S choosing the optimiser's steps. The lowest in this cell needn't be the real surface's form, nor one that it can reach.", "known_errors": "This surface's values haven't been checked against measurements. On elemental metals, r²SCAN+rVV10 overbound 14 measured adatoms by a mean 12% of their bonds (0.41 eV), and RPBE erred by 5%. Against nine measured enthalpies of reactions among main-group gases, the bare electronic energies were off by a mean 2% (0.16 eV) in r²SCAN+rVV10, 8% in RPBE, 5% in rev-vdW-DF2 and 2% in HSE06. Against four of tungsten's fluorides, which also lack spin–orbit coupling, r²SCAN+rVV10 overbound by a mean 7% (0.9 eV). Removal energies haven't been checked against measurements, and aren't etch rates. They can jump by several eV between coverages, with how well the hole heals. Of about 1,600 whose remaining atoms another calculation also reached, a fifth were over 10% lower with the rest in its lowest known form. RPBE's removal energies can be far below the others'. In one test each on Si, TiN and HfO₂, relaxing the slabs in RPBE at its own volume raised them by 1, 5 and 19% (up to 0.65 eV), which closed under a fifth of that difference. A second search, twice as hard and from another seed, ended over 0.05 eV a cell above or below the first in 3 of 78 plain overlayers, and in 33 of 76 rebuilt layers. Those 33 differed by a median 3% of the mean reaction energy (0.04 eV), and four by over 10%. On the same structures and one k-point, VASP differed from our DFT code by a mean 0.7% in both 173 reaction energies (0.01 eV) and 100 removal energies (0.03 eV).", "lowest_structure_in_r²SCAN+rVV10": "The added atoms lie on the surface, and break none of its back bonds. Still whole: 1 of the 1 HF.", "reaction_energies_eV (negative is downhill)": [{"reaction": "HF(g) → HF(surface, split or whole)", "mean_from_the_starting_surface": {"r²SCAN+rVV10": -0.35, "RPBE": -0.02, "rev-vdW-DF2": -0.26, "HSE06": -0.18}, "methods_on_its_sign": "too near zero to tell"}], "taking_off_an_atom": {"about": "The energy to take one atom of the surface into the gas, alone or with ligands from within 5 Å. PET-MAD-S ranked up to 12 unlike atoms that have enough within that reach, mostly with only their own and the nearest others, and DFT relaxed what the easiest of those left behind. That had no further search, so each value is an upper bound on its reaction's energy in this cell. A lone atom was taken from a modified site. Bonds and moves are net changes, since a like atom can drop into the hole. Only these products were tried.", "from_this_surface": [{"leaves_as": "GeF₄(g)", "its_unpaired_electrons_in_r²SCAN+rVV10": 0, "energy_eV": {"r²SCAN+rVV10": 3.28, "RPBE": 0.3, "rev-vdW-DF2": 2.27, "HSE06": 2.16}, "methods_on_the_sign": "they agree", "bonds_cut": {"Ge–O": 5, "Ge–F": 2, "F–H": 1}, "net_bonds_gained_by_the_rest": {"F–H": 1}, "its_ligands": "It had 1 of its 4 ligands, and took 3 from other atoms.", "atoms_tried": 12, "largest_move_of_the_rest_Å": 1.17}]}, "the_modified_layer": {"about": "All in r²SCAN+rVV10, as means over each group. For the surface's own atoms, two numbers are the values before and after the modification. Bonds are judged by distance. A back bond joins two of the starting surface's atoms, other than H and terminal groups, and counts as broken once it's 25% longer or another atom has gone into it. ICOHP (more negative for a stronger covalent bond, and not a bond energy) and the bond order ICOBI come from our DFT code's own, still provisional projection, and compare only between bonds of the same elements. Bader's charges are left out where their basins are in doubt. Löwdin's depend on the projection, and show only trends.", "added_atoms": [{"atoms": "1 F, bonded to 1 H", "height_over_those_Å": 0.24, "Bader_charge_e": -0.74, "Löwdin_charge_e": -0.47, "F–H": {"length_Å": 0.93, "ICOHP_eV": -9.38, "ICOBI": 0.69}}, {"atoms": "1 H, bonded to 1 F", "height_over_those_Å": -0.24, "Bader_charge_e": 0.74, "Löwdin_charge_e": 0.5, "H–F": {"length_Å": 0.93, "ICOHP_eV": -9.38, "ICOBI": 0.69}}], "lowest_and_highest_added_atom_over_the_starting_top_Å": [1.08, 1.32], "mean_distance_to_the_nearest_like_added_atom_Å": {"F": 10.62, "H": 10.62}, "broken_back_bonds_in_the_cell": 0, "held_by_hydrogen_bonds_alone": {"HF": 1}}, "levels_eV": {"about": "The edges are the highest filled and lowest empty levels on the mesh, from the vacuum over the top face. The whole slab's are often states of its untreated back, so the upper half's take only levels with a third or more of their weight above about the starting slab's middle, and can jump by 1 eV or more as a level crosses that share. They are a thin slab's, which may be surface states, and aren't the bulk's ionisation energy or electron affinity.", "edges": {"r²SCAN+rVV10": {"before": {"whole_slab": [-9.72, -6.94], "upper_half": [-9.72, -6.94]}, "after": {"whole_slab": [-9.94, -7.15], "upper_half": [-9.94, -7.15]}}, "HSE06": {"before": {"whole_slab": [-10.74, -6.68], "upper_half": [-10.74, -6.68]}, "after": {"whole_slab": [-10.96, -6.89], "upper_half": [-10.96, -6.89]}}}, "rise_of_the_vacuum_level_over_the_held_atoms'_potential": {"r²SCAN+rVV10": 0.21, "RPBE": 0.21, "rev-vdW-DF2": 0.21, "HSE06": 0.22}}, "other_structures": {"others_that_r²SCAN+rVV10_relaxed_to_within_0.01_to_0.2_eV_a_cell": 1, "some_with_other_sites_or_bonds (which needn't be the next lowest)": [{"r²SCAN+rVV10_energy_above_this_one_eV_a_cell": 0.16, "added_atoms": "1 F bonded to 1 Ge; 1 H bonded to 1 O. Broken bonds of the surface's own: 4. New ones: 1."}]}, "structure": {"about": "Relaxed in r²SCAN+rVV10, in Cartesian Å, and without its 108 deepest atoms.", "cell": [[10.619, 0.0, 0.0], [3.333, 10.083, 0.0], [0.0, 0.0, 32.0]], "added": ["F 2.76 8.24 16.32", "H 3.01 7.38 16.07"], "others": ["F 2.85 5.87 15.00", "F 11.13 4.20 15.00", "F 8.80 2.52 15.00", "F 6.47 0.84 15.00", "F 7.49 9.23 14.99", "F 5.17 7.52 14.99", "F 4.65 3.36 14.33", "F 2.33 1.68 14.33", "F 6.97 5.04 14.33", "F 9.30 6.72 14.33", "F 0.01 0.01 14.33", "F 11.60 8.40 14.32", "Ge 8.80 2.52 13.28", "Ge 11.12 4.20 13.28", "Ge 6.47 0.84 13.28", "Ge 7.48 9.24 13.28", "Ge 5.16 7.56 13.27", "Ge 2.83 5.88 13.26", "O 3.26 7.73 13.18", "O 11.56 6.05 13.17", "O 5.59 9.41 13.17", "O 2.40 4.03 13.17", "O 9.23 4.37 13.17", "O 4.58 1.01 13.17", "O 6.91 2.69 13.17", "O 8.37 0.67 13.17", "O 10.69 2.35 13.16", "O 4.72 5.70 13.16", "O 7.05 7.39 13.16", "O 9.37 9.07 13.16", "Ge 12.79 9.24 13.08", "Ge 3.49 2.52 13.06", "Ge 1.16 0.84 13.06", "Ge 8.14 5.88 13.06", "Ge 5.82 4.20 13.06", "Ge 10.47 7.56 13.06", "O 3.33 10.07 11.92", "O 2.33 1.68 11.92", "O 4.65 3.36 11.92", "O 6.98 5.04 11.91", "O 11.64 8.40 11.91", "O 9.31 6.72 11.91", "O 8.80 2.52 11.31", "O 11.12 4.20 11.31", "O 5.15 7.56 11.31", "O 6.47 0.84 11.31", "O 7.48 9.24 11.31", "O 2.83 5.88 11.31"]}, "run_times": ["r²SCAN+rVV10 relaxation of the starting surface in our DFT code, with other functionals' single points (156 atoms): 746 s on 16 vCPUs (AMD EPYC).", "r²SCAN+rVV10 relaxations of a gas in our DFT code, with other functionals' single points, 2 runs (2 to 5 atoms): 71 to 1,851 s each on 8 vCPUs (AMD EPYC).", "relaxations with the treatment undone, on the learned potential PET-MAD-S (1.6): 51 s on 16 vCPUs (AMD EPYC 9755).", "HSE06 single points in our DFT code, from r²SCAN+rVV10's states, 2 runs (156 to 158 atoms): 59 to 92 s each on one H100.", "basin hopping on the learned potentials PET-MAD-XS and PET-MAD-S (1.6), 3 runs (158 atoms): 2,345 to 3,440 s each on 16 vCPUs (AMD EPYC, Intel Xeon).", "r²SCAN+rVV10 relaxations of a coverage's candidates in our DFT code, with other functionals' single points (158 atoms): 3,299 s on 16 vCPUs (Intel Xeon).", "relaxations with a learned potential, and not DFT (158 atoms): 3 s on one shared H100.", "r²SCAN+rVV10 relaxations of the surfaces that products leave behind, in our DFT code, with other functionals' single points (153 atoms): 1,801 s on 16 vCPUs (Intel Xeon)."]}